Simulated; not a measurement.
{"formula": "RbSr2US5", "space_group": "Immm", "property": "relaxed structure and formation energy", "method": {"name": "r²SCAN+rVV10", "program": "dft", "known_error": "On compounds of Pa to Cm in our tests, with or without rVV10, it missed over 50 measured formation enthalpies by 0.07 to 0.08 eV per atom and 147 volumes by 2.2% on average. Its competing phases and elements may have used any of our builds. Put on one zero, their energies agreed within 0.13 meV per atom in nine of ten, but about one magnetic run in fifty ended in another state."}, "notes": ["A learned potential took the relaxation's first steps, and DFT finished it. No distortion of lower symmetry was looked for, except any that an order of spins or orbitals brings, so the crystal may be unstable against one.", "The values with spin–orbit coupling rest on a further run, with no atom moved and the spins started along c. All the others leave it out. With Pa to Cm we haven't tested the coupling's effect on the formation energy against measurement, and it can differ much between functionals and between programs.", "The hull is built from a list of measured and predicted phases of these elements, in the same method. Most of those were relaxed by a learned potential and then loosely by DFT, which in a few left the potential's cell as it was.", "In our tests the cohesive energies of Th to Cm missed by up to 1 eV per atom.", "A label such as S1 counts that element's sites, in the structure's order.", "The formation energy is relative to bcc Rb, fcc Sr (ferromagnetic in r²SCAN+rVV10, unlike the real metal; the moments lower that metal by about 8 meV per Sr atom), α-U and orthorhombic S₈.", "Our list of phases has no other structure of this formula, so none was compared.", "A partly filled 5f shell has several states in r²SCAN, and a calculation can end in one that is up to 0.1 eV per atom above the lowest, with another gap and another ranking of the magnetic orders.", "The moments on uranium are the spins alone, without the orbital moment, which opposes the spin and is usually as large or larger. The real moments on uranium, and their order, may be quite different, or they may vanish.", "Uranium has no stable isotope, so this crystal is radioactive.", "Its gap is called direct or indirect in the zone of the magnetic cell, which is twice as large as the crystal's primitive cell and folds its bands. r²SCAN puts the filled 5f levels of uranium too high and the empty ones too low, so the real gap may be much wider than r²SCAN's.", "With spin–orbit coupling a gap in r²SCAN+rVV10 is usually too narrow, so it needn't be nearer the real one than the gap without.", "r²SCAN+rVV10 can choose the wrong magnetic order, or give one to a crystal that really has none."], "values": {"formation_energy_eV_per_atom": -1.96, "energy_above_hull_meV_per_atom": 55, "cohesive_energy_eV_per_atom": 4.86, "band_gap_eV": 1.26, "gap_is_direct": false, "least_direct_gap_eV": 1.27, "density_g_per_cm3": 4.11, "volume_Å3_per_atom": 29.58, "magnetic_order": "antiferromagnetic", "kind_of_order_is_decided_in_this_method": true, "net_moment_μB_per_formula_unit": 0.0, "formation_energy_with_spin_orbit_eV_per_atom": -1.971, "band_gap_with_spin_orbit_eV": 0.93, "dimensions_of_bonding": 3, "is_polar": false, "nearest_neighbours_Å": {"U–S": 2.55, "Sr–S": 2.91, "Rb–S": 3.7}, "neighbours": {"Rb": "10 S (2 at 3.70 and 8 at 3.75 Å)", "Sr": "7 S (2 at 2.91, 1 at 2.98 and 4 at 3.26 Å)", "U": "6 S (2 at 2.55 and 4 at 2.60 Å) [US₆ octahedron, angles 84 to 96°]", "S1": "2 U at 2.55 Å (180° apart), 2 Sr at 2.98 Å and 2 Rb at 3.70 Å", "S2": "1 U at 2.60 Å, 3 Sr (1 at 2.91 and 2 at 3.26 Å) and 2 Rb at 3.75 Å"}, "shortest_distances_of_other_pairs_Å": {"Sr–U": 3.92}, "lowest_mixture_of_other_formulas": [{"formula": "RbUS3", "space_group": "Pm-3m", "share_of_atoms": 0.556, "formation_energy_eV_per_atom": -1.635, "structure_is_from": "Alexandria"}, {"formula": "SrS", "space_group": "Fm-3m", "share_of_atoms": 0.444, "formation_energy_eV_per_atom": -2.489, "structure_is_from": "the Materials Project"}], "energy_above_that_mixture_meV_per_atom": 55}, "structure": {"cell": {"a": 5.09, "b": 7.396, "c": 14.142}, "sites": [["Rb", "2a", 0, 0, 0], ["Sr", "4j", 0.5, 0, 0.2892], ["U", "2c", 0.5, 0.5, 0], ["S", "2d", 0.5, 0, 0.5], ["S", "8l", 0, 0.2351, 0.3634]], "relaxed_in": "r²SCAN+rVV10", "before_relaxation": {"source": "a calculated one from the Alexandria database", "space_group": "Immm", "cell": {"a": 5.135, "b": 7.513, "c": 14.173}, "sites": [["Rb", "2a", 0, 0, 0], ["Sr", "4j", 0.5, 0, 0.2883], ["U", "2c", 0.5, 0.5, 0], ["S", "2d", 0.5, 0, 0.5], ["S", "8l", 0, 0.2321, 0.3631]]}}, "notes_on_the_results": {"notes": ["Through its 7 S, Sr shares faces with 2 U, edges with 6 Sr, and corners with 1 Sr and 2 U. Through its 6 S, U shares faces with 4 Sr, and corners with 4 Sr and 2 U (U–S–U 180°). That count leaves out Rb."]}, "run_times": {"relaxation_and_ground_state": ["The learned potential PET-OMat, first guess at the structure, which DFT may not use (9 atoms): 10 s on 4 vCPUs (AMD EPYC).", "r²SCAN+rVV10 single point, 7 runs: from 13 s (9 atoms, 48 k-points, light settings) to 35 s (18 atoms, 24 k-points, spin-polarised, light settings) on 4 vCPUs (Intel Xeon), summing to 2.4 min.", "r²SCAN+rVV10 single point, 10 runs (spin-polarised): from 5 s (18 atoms, 36 k-points, light settings) to 36 s (36 atoms, 32 k-points, light settings) on 16 vCPUs, summing to 3.1 min.", "r²SCAN+rVV10 relaxation, 2 runs (9 atoms, spin-polarised): 67 s (320 k-points, 2 steps) and 2.0 min (135 k-points, 6 steps) on 16 vCPUs (Intel Xeon).", "r²SCAN+rVV10 single point, 2 runs (9 atoms, spin-polarised, light settings): 41 s (128 k-points) and 42 s (64 k-points) on 4 vCPUs (Intel Xeon).", "r²SCAN+rVV10 single point with band energies, 3 runs (18 atoms, spin-polarised): from 15 s (16 k-points, bands at 11 k-points) to 42 s (96 k-points, bands at 58 k-points) on 16 vCPUs (Intel Xeon), summing to 85 s.", "r²SCAN+rVV10+SOC single point with band energies, 2 runs (18 atoms, 16 k-points): 44 s (bands at 11 k-points) and 49 s (with a search for the band edges over many further k-points) on 16 vCPUs (Intel Xeon).", "Together these used 2.7 vCPU-hours."]}}